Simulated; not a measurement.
{"series": "The ions of Zr(OMe)₄₋ₙ(SMe)ₙ, in the gas", "what_changes": "the number of OMe ligands that SMe replaces, n", "about": "These values are gathered from the members' own records, and the series may have further members that aren't given here. A pair of members is compared in the methods that have both. The methods disagree on it if two put it in opposite orders, each by more than any stated margin, and it's otherwise too close to tell if one is within that margin. Signs are counted likewise. A percentage is null where the mean size is within the margin. Agreement between methods doesn't show that they're right.", "quantities": [{"quantity": "the vertical ionisation energy, in eV", "methods_and_checks": ["Single points in PySCF, in a triple-zeta basis with diffuse functions (quadruple zeta for CCSD(T)), on ωB97X-D3(BJ) structures, with a shared spin–orbit shift and, unless the value is vertical, zero-point energy. A member may never have been made. The check that follows covers only the members that are marked as within it. On 24 measured vertical ionisation energies of transition metals' compounds (d⁰ and d¹⁰ halides and oxides, metallocenes and two carbonyls), ωB97M-V is off by a mean of 0.22 eV (2.3%), which passes the limit of 5% that was set beforehand, as do its trends."], "members": [{"member": "Zr(OMe)4", "ωB97M-V": 9.69, "PBE0-D3(BJ)": 9.07, "r²SCAN-D4": 8.56, "B2GP-PLYP-D3(BJ)": 9.59, "CCSD(T)": 9.77}, {"member": "Zr(OMe)3(SMe)", "ωB97M-V": 8.4, "PBE0-D3(BJ)": 8.23, "r²SCAN-D4": 8.06, "B2GP-PLYP-D3(BJ)": 8.31}, {"member": "Zr(SMe)4", "ωB97M-V": 8.83, "PBE0-D3(BJ)": 8.39, "r²SCAN-D4": 8.12, "B2GP-PLYP-D3(BJ)": 8.62}], "agreement": {"margin": 0.05, "all methods": {"on_each_member's_sign": {"agree": 3, "disagree": 0}, "on_each_pair's_order": {"agree": 3, "disagree": 0}}, "PBE0-D3(BJ) against ωB97M-V": {"on_each_member's_sign": {"agree": 3, "disagree": 0}, "on_each_pair's_order": {"agree": 3, "disagree": 0}, "mean_difference": -0.41, "mean_absolute_difference_as_percent_of_the_mean_size": 4.6, "mean_absolute_difference_in_changes_between_members_as_percent_of_their_mean_size": 34.9}, "r²SCAN-D4 against ωB97M-V": {"on_each_member's_sign": {"agree": 3, "disagree": 0}, "on_each_pair's_order": {"agree": 3, "disagree": 0}, "mean_difference": -0.727, "mean_absolute_difference_as_percent_of_the_mean_size": 8.1, "mean_absolute_difference_in_changes_between_members_as_percent_of_their_mean_size": 61.2}, "B2GP-PLYP-D3(BJ) against ωB97M-V": {"on_each_member's_sign": {"agree": 3, "disagree": 0}, "on_each_pair's_order": {"agree": 3, "disagree": 0}, "mean_difference": -0.133, "mean_absolute_difference_as_percent_of_the_mean_size": 1.5, "mean_absolute_difference_in_changes_between_members_as_percent_of_their_mean_size": 9.3}}}, {"quantity": "the adiabatic ionisation energy, in eV", "methods_and_checks": ["Single points in PySCF, in a triple-zeta basis with diffuse functions (quadruple zeta for CCSD(T)), on ωB97X-D3(BJ) structures, with a shared spin–orbit shift and, unless the value is vertical, zero-point energy. A member may never have been made. Each ion has the lowest form that any start reached. Other isomers weren't searched for, and may lie lower. The check that follows covers only the members that are marked as within it. On 23 measured adiabatic ionisation energies of transition metals' compounds (small oxides, carbonyls, Cp compounds and three monofluorides), ωB97M-V is off by a mean of 0.22 eV (2.9%), which passes the limit of 5% that was set beforehand, as do its trends."], "members": [{"member": "Zr(OMe)4", "note": "In r²SCAN-D4 the adiabatic ionisation energy is above the vertical one, by up to 0.13 eV in electronic energy, which a method's own lowest structures and states couldn't give. These are single points on ωB97X-D3(BJ)'s, so at least one of the two values is poor there.", "ωB97M-V": 9.0, "PBE0-D3(BJ)": 8.83, "r²SCAN-D4": 8.66, "B2GP-PLYP-D3(BJ)": 9.04, "CCSD(T)": 9.13}, {"member": "Zr(OMe)3(SMe)", "ωB97M-V": 7.9, "PBE0-D3(BJ)": 7.8, "r²SCAN-D4": 7.75, "B2GP-PLYP-D3(BJ)": 7.82}, {"member": "Zr(SMe)4", "ωB97M-V": 8.13, "PBE0-D3(BJ)": 7.88, "r²SCAN-D4": 7.85, "B2GP-PLYP-D3(BJ)": 8.04}], "agreement": {"margin": 0.05, "all methods": {"on_each_member's_sign": {"agree": 3, "disagree": 0}, "on_each_pair's_order": {"agree": 3, "disagree": 0}}, "PBE0-D3(BJ) against ωB97M-V": {"on_each_member's_sign": {"agree": 3, "disagree": 0}, "on_each_pair's_order": {"agree": 3, "disagree": 0}, "mean_difference": -0.173, "mean_absolute_difference_as_percent_of_the_mean_size": 2.1, "mean_absolute_difference_in_changes_between_members_as_percent_of_their_mean_size": 13.6}, "r²SCAN-D4 against ωB97M-V": {"on_each_member's_sign": {"agree": 3, "disagree": 0}, "on_each_pair's_order": {"agree": 3, "disagree": 0}, "mean_difference": -0.257, "mean_absolute_difference_as_percent_of_the_mean_size": 3.1, "mean_absolute_difference_in_changes_between_members_as_percent_of_their_mean_size": 17.3}, "B2GP-PLYP-D3(BJ) against ωB97M-V": {"on_each_member's_sign": {"agree": 3, "disagree": 0}, "on_each_pair's_order": {"agree": 3, "disagree": 0}, "mean_difference": -0.0433, "mean_absolute_difference_as_percent_of_the_mean_size": 0.8, "mean_absolute_difference_in_changes_between_members_as_percent_of_their_mean_size": 11.8}}}, {"quantity": "the adiabatic electron affinity, in eV", "methods_and_checks": ["Single points in PySCF, in a triple-zeta basis with diffuse functions (quadruple zeta for CCSD(T)), on ωB97X-D3(BJ) structures, with a shared spin–orbit shift and, unless the value is vertical, zero-point energy. A member may never have been made. Each ion has the lowest form that any start reached. Other isomers weren't searched for, and may lie lower. The check that follows covers only the members that are marked as within it. On 36 measured adiabatic electron affinities of transition metals' compounds (mostly oxides and carbonyls, with only two halides), ωB97M-V is off by a mean of 0.20 eV (9.8%), which passes the limit of 12% that was set beforehand, as do its trends."], "members": [{"member": "Zr(OMe)4", "note": "In ωB97M-V the anion lies above the neutral and a free electron, so it's at best metastable.", "ωB97M-V": -0.54, "PBE0-D3(BJ)": -0.5, "r²SCAN-D4": -0.35, "B2GP-PLYP-D3(BJ)": -0.62, "CCSD(T)": -0.55}, {"member": "Zr(OMe)3(SMe)", "note": "In ωB97M-V the anion lies above the neutral and a free electron, so it's at best metastable.", "ωB97M-V": -0.1, "PBE0-D3(BJ)": -0.09, "r²SCAN-D4": -0.01, "B2GP-PLYP-D3(BJ)": -0.2}, {"member": "Zr(SMe)4", "ωB97M-V": 1.36, "PBE0-D3(BJ)": 1.28, "r²SCAN-D4": 1.23, "B2GP-PLYP-D3(BJ)": 1.14}], "agreement": {"margin": 0.05, "all methods": {"on_each_member's_sign": {"agree": 2, "disagree": 0, "too_close_to_tell": 1}, "on_each_pair's_order": {"agree": 3, "disagree": 0}}, "PBE0-D3(BJ) against ωB97M-V": {"on_each_member's_sign": {"agree": 3, "disagree": 0}, "on_each_pair's_order": {"agree": 3, "disagree": 0}, "mean_difference": -0.01, "mean_absolute_difference_as_percent_of_the_mean_size": 6.5, "mean_absolute_difference_in_changes_between_members_as_percent_of_their_mean_size": 6.3}, "r²SCAN-D4 against ωB97M-V": {"on_each_member's_sign": {"agree": 2, "disagree": 0, "too_close_to_tell": 1}, "on_each_pair's_order": {"agree": 3, "disagree": 0}, "mean_difference": 0.05, "mean_absolute_difference_as_percent_of_the_mean_size": 20.5, "mean_absolute_difference_in_changes_between_members_as_percent_of_their_mean_size": 16.8}, "B2GP-PLYP-D3(BJ) against ωB97M-V": {"on_each_member's_sign": {"agree": 3, "disagree": 0}, "on_each_pair's_order": {"agree": 3, "disagree": 0}, "mean_difference": -0.133, "mean_absolute_difference_as_percent_of_the_mean_size": 20.0, "mean_absolute_difference_in_changes_between_members_as_percent_of_their_mean_size": 7.4}}}, {"quantity": "the peak of the total cross section for ionisation by electrons, in Å²", "methods_and_checks": ["The binary-encounter-Bethe (BEB) model, on PySCF's Hartree–Fock orbitals with its threshold moved to DFT's ionisation energy, or on G₀W₀'s levels from ωB97X-D3(BJ). Both have core potentials beyond Ne. On 1 measured peak cross section of a transition metal's compound, BEB on Hartree–Fock's levels is off by 0.30 Å² (2.0%), but that is too few to judge."], "members": [{"member": "Zr(OMe)4", "BEB on Hartree–Fock's levels": 21.6, "BEB on G₀W₀'s levels": 24.6}, {"member": "Zr(OMe)3(SMe)", "BEB on Hartree–Fock's levels": 23.2, "BEB on G₀W₀'s levels": 27.0}, {"member": "Zr(SMe)4", "BEB on Hartree–Fock's levels": 30.3, "BEB on G₀W₀'s levels": 34.4}], "agreement": {"BEB on G₀W₀'s levels against BEB on Hartree–Fock's levels": {"on_each_member's_sign": {"agree": 3, "disagree": 0}, "on_each_pair's_order": {"agree": 3, "disagree": 0}, "mean_difference": 3.63, "mean_absolute_difference_as_percent_of_the_mean_size": 14.5, "mean_absolute_difference_in_changes_between_members_as_percent_of_their_mean_size": 12.6}}}, {"quantity": "the mean static electronic polarisability, in Å³", "methods_and_checks": ["ωB97M-V without its VV10 term, in PySCF, with all electrons in x2c-TZVPPall and diffuse functions. The polarisability is the electronic part alone, from the dipole in small static fields. The check that follows covers only the members that are marked as within it. On 16 measured polarisabilities (of hydrides, halides, three metallocenes and OsO4), ωB97M-V is off by a mean of 0.31 Å³ (3.6%), which passes the limit of 6% that was set beforehand, as do its trends."], "members": [{"member": "Zr(OMe)4", "ωB97M-V": 17.0}, {"member": "Zr(OMe)3(SMe)", "ωB97M-V": 19.5}, {"member": "Zr(SMe)4", "ωB97M-V": 26.8}]}]}